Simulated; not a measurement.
{"formula": "CaSnSe2", "space_group": "P4/mmm", "property": "electric field gradients and quadrupole couplings", "method": {"name": "r²SCAN+rVV10", "program": "dft", "known_error": "These runs use's own PAW data, which differ from the ground state's."}, "notes": ["The gradients are for atoms at rest. Vzz is the tensor's principal value of largest size. A coupling is the size of eQVzz/h, for the isotope's tabulated quadrupole moment Q (Stone, IAEA, INDC(NDS)-0833, 2021). A site's number counts its element's sites in the structure's order.", "Spin–orbit coupling is left out, which can move the gradients at and beside Sn. In our tests it moved some heavy elements' by next to nothing, and Bi's in Bi₂Se₃ by over half.", "The remaining notes are on the crystal's structure and ground state.", "The ground state's two gaps alone don't show whether spin–orbit coupling has inverted the bands."], "caution": "Some of these results are doubtful; see the notes after them.", "values": {"sites": {"Ca": {"Vzz_1e21_V_per_m2": 0.12, "asymmetry": 0.0, "Vzz_axis": "along c (towards a neighbouring Se)", "isotope": "43Ca", "quadrupole_coupling_size_MHz": 0.121, "highest_NQR_line_MHz": 0.026}, "Sn": {"Vzz_1e21_V_per_m2": 0.63, "asymmetry": 0.0}, "Se1": {"Vzz_1e21_V_per_m2": -15.5, "asymmetry": 0.0}, "Se2": {"Vzz_1e21_V_per_m2": 15.2, "asymmetry": 0.0}}}, "structure": {"cell": {"a": 4.21, "c": 5.959}, "sites": [["Ca", "1a", 0, 0, 0], ["Sn", "1d", 0.5, 0.5, 0.5], ["Se", "1b", 0, 0, 0.5], ["Se", "1c", 0.5, 0.5, 0]], "relaxed_in": "r²SCAN+rVV10", "starting_structure": "a calculated one, made by putting other elements into a structure from the Materials Project or the Crystallography Open Database and relaxing it with the learned potential PET-OMat"}, "ground_state": {"method": "r²SCAN+rVV10", "program": "dft", "energy_above_hull_meV_per_atom": 24, "magnetic_order": "none"}, "notes_on_the_results": {"notes": ["At Sn, Se1 and Se2, a coarser mesh of k-points may change the gradient by up to a quarter, or by 0.04 × 10²¹ V/m² where it is small.", "The remaining notes are on the crystal's structure and ground state.", "The ground state's bands, in r²SCAN+rVV10, touch or overlap only slightly, and that functional can close a real gap."]}, "run_times": {"this_property": ["r²SCAN+rVV10 single point with electric field gradients (4 atoms, 9,386 k-points): 91 s on 4 vCPUs (Intel Xeon).", "r²SCAN+rVV10 single point with electric field gradients on a coarser k-mesh as a check (4 atoms, 3,600 k-points): 49 s on 4 vCPUs (Intel Xeon).", "Together these used 9.3 vCPU-minutes."]}}